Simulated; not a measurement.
{"series": "Selective deposition: Co(iPr-amd)₂ [bis(N,N'-diisopropylacetamidinato)cobalt], with no inhibitor, on two surfaces. The first is each member in turn, and the second is amorphous SiO₂ with 4.1 OH per nm²", "what_changes": "the first surface", "about": "These values are gathered from the members' own records, and the series may have further members that aren't given here. A pair of members is compared in the methods that have both. The methods disagree on it if two put it in opposite orders, each by more than any stated margin, and it's otherwise too close to tell if one is within that margin. Signs are counted likewise. A percentage is null where the mean size is within the margin. Agreement between methods doesn't show that they're right.", "quantities": [{"quantity": "the precursor's binding energy on the first clean surface less that on the second, in eV, which is negative where the first binds it more strongly", "methods_and_checks": ["Plane-wave PAW DFT, on periodic slabs. Learned potentials quenched any glass and proposed the poses and paths, and r²SCAN+rVV10 refined the lowest, so it gives the structures, bond lengths and charges. The other functionals' energies are single points on those structures, with hybrids only where the slab has a gap. A lower pose or path may exist, and only a few sorts of first reaction were searched. This method's transition states missed our check against measurements: r²SCAN+rVV10 put 18 of 19, mostly of small molecules on silicon and metals, lower against the gas than experiments do, and was off by 0.38 eV on average (76% of their mean size, or 3.7 decades in a rate at 250 °C), and rev-vdW-DF2 by 0.30 eV (59%). A second check judged r²SCAN+rVV10's mean errors by pass marks that we fixed beforehand. Its measurements are mostly of small molecules, and its desorptions mostly of weakly bound ones, near 200 K. The 55 free-energy barriers to desorption from metals were 22% off, mostly too high, which passes, but is no better than guessing one value for all (rev-vdW-DF2 was 30% off, mostly too low, and misses). Without Au and Ag r²SCAN+rVV10's error is 32%, which would miss. The 31 on bare oxides and graphite were 18% off, which passes (rev-vdW-DF2 was 29% off, and misses). The 20 prefactors of desorption were 1.5 decades off, mostly too high, which only just passes, but is no better than guessing one value for all. The 16 free-energy barriers to a first reaction on metals were 26% off, mostly too low, which misses (rev-vdW-DF2 was 26% off, mostly too low, and misses). The 14 free-energy barriers to a layer's decomposition on metals were 51% off, mostly too high, which misses, and is no better than guessing one value for all (rev-vdW-DF2 was 50% off, and misses). The worst was four times too high, in a perfect layer that left its fragments no free site, and 3 more layers gave no value. The 10 chances that a precursor reacts at a collision were 4.2 decades off, too high in 8, which misses, and is no better than guessing one value for all (rev-vdW-DF2 was 4.0 decades off, too high in 8, and misses). About half of those references are our estimates from the dose that saturates a face, whereas the calculation is for its best site. The 12 chances that H₂ or CH₄ reacts at a collision with a metal were 1.6 decades off, too high in 12, which passes (rev-vdW-DF2 was 1.0 decades off, too high in 10, and passes). The 43 full layers' densities were 27% off, which misses. On metals the outcome was right for 42 of 43 molecules that react on heating, and 18 of 27 that leave whole, which misses. Another 5 of its slowest cases hadn't ended. No rate was checked for a precursor of Mo, Ru or Hf, on a native oxide, or for any precursor on a layer. These are calculated steps on ideal slabs, and no forecast of whether or where a film grows, even where the methods agree. A rule that we built on such steps called 22 of 50 published cases of selective deposition rightly (44%), where always saying “no selectivity” gets 25."], "members": [{"member": "bare Co(0001)", "note": "Its binding on Co(0001) has these doubts. The bound molecule has a bond far longer than in the gas (Co–N, by 31%), so it's only loosely called whole.", "r²SCAN+rVV10": -1.53, "rev-vdW-DF2": -1.43, "optB88-vdW": -1.16}, {"member": "bare Cu(111)", "note": "Its binding on Cu(111) has these doubts. The bound molecule has a bond far longer than in the gas (Co–N, by 26%), so it's only loosely called whole. The lowest pose, at -1.96 eV in r²SCAN+rVV10, has one of the molecule's own bonds open. It isn't taken as the bound molecule, as a reaction's path opens such a bond on its way. That can be easy, and a molecule that settles in that pose is held more firmly, and may face higher barriers, than is given. No result was reached for scission of its Co–iPr-amd bond, which might be fast.", "r²SCAN+rVV10": -0.55, "rev-vdW-DF2": -0.24, "optB88-vdW": -0.05}, {"member": "bare Ru(0001)", "note": "Its binding on Ru(0001) has these doubts. The bound molecule has a bond far longer than in the gas (Co–N, by 66%), so it's only loosely called whole. Its binding, and the barriers that count from it, are those of a molecule that has already opened or partly come apart.", "r²SCAN+rVV10": -2.83, "rev-vdW-DF2": -2.62, "optB88-vdW": -1.92}, {"member": "bare TiN(100)", "note": "Its binding on TiN(100) has these doubts. The bound molecule has a bond far longer than in the gas (Co–N, by 33%), so it's only loosely called whole.", "r²SCAN+rVV10": -1.49, "rev-vdW-DF2": -1.52, "optB88-vdW": -1.4}], "agreement": {"margin": 0.05, "all methods": {"on_each_member's_sign": {"agree": 3, "disagree": 0, "too_close_to_tell": 1}, "on_each_pair's_order": {"agree": 5, "disagree": 0, "too_close_to_tell": 1}}, "rev-vdW-DF2 against r²SCAN+rVV10": {"on_each_member's_sign": {"agree": 4, "disagree": 0}, "on_each_pair's_order": {"agree": 5, "disagree": 0, "too_close_to_tell": 1}, "mean_difference": 0.148, "mean_absolute_difference_as_percent_of_the_mean_size": 10.2, "mean_absolute_difference_in_changes_between_members_as_percent_of_their_mean_size": 16.4}, "optB88-vdW against r²SCAN+rVV10": {"on_each_member's_sign": {"agree": 3, "disagree": 0, "too_close_to_tell": 1}, "on_each_pair's_order": {"agree": 5, "disagree": 0, "too_close_to_tell": 1}, "mean_difference": 0.468, "mean_absolute_difference_as_percent_of_the_mean_size": 29.2, "mean_absolute_difference_in_changes_between_members_as_percent_of_their_mean_size": 37.6}}}]}